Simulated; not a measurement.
{"formula": "LaIn3", "space_group": "Pm-3m", "property": "sound speeds, the Debye temperature, and rough estimates of the thermal conductivity", "method": {"name": "Christoffel's equation for sound, starting from the crystal as relaxed in r²SCAN+D4", "program": "dft", "run_in": "r²SCAN+D4", "by_quantity": ["Debye temperature, longitudinal speed of sound, transverse speed of sound: r²SCAN+D4, from the elastic constants"], "in_general": "The elastic constants, from strained cells in the ground state's own method, give the speeds and the Debye temperature. Cahill's model gives the conductivity of a glass, and Slack's formula a rough one for the crystal, with no scattering calculated and the anharmonicity guessed from Poisson's ratio. In our test on 51 measured crystals, with r²SCAN's elastic constants, Slack's was typically off by a factor of 2.6, either way. The ground state's own program gives the stresses. Our own scripts fit the elastic constants to them, and apply the published formulas."}, "structure": {"cell": {"a": 4.748}, "sites": [["La", "1a", 0, 0, 0], ["In", "3c", 0, 0.5, 0.5]], "relaxed_in": "r²SCAN+D4", "starting_structure": "a calculated one from the Materials Project"}, "values": {"longitudinal_sound_speed_of_a_polycrystal_in_km/s": 3.61, "shear_sound_speed_of_a_polycrystal_in_km/s": 2.02, "Debye_mean_of_the_sound_speeds_in_km/s": 2.25, "highest_sound_speed_in_any_direction_in_km/s": 3.67, "lowest_sound_speed_in_any_direction_in_km/s": 1.92, "acoustic_impedance_of_a_polycrystal_in_MRayl": 27.1, "Debye_temperature_from_the_elastic_constants_in_K": 224, "least_lattice_thermal_conductivity_at_300_K_by_Cahill's_model_in_W/(m_K)": 0.46, "lattice_thermal_conductivity_at_300_K_by_Slack's_formula_in_W/(m_K)": null}, "notes_on_the_results": {"notes": ["Sound, from the elastic constants by the DFT code's r²SCAN+D4: in a polycrystal 3.61 km/s lengthwise and 2.02 in shear, from a bulk modulus of 56.8 GPa, a shear modulus of 30.7 GPa and a density of 7.50 g/cm³. Its acoustic impedance is 27.1 MRayl.", "The three waves' speeds in km/s are 3.53, 2.10 and 2.10 along a. Over all directions they range from 1.92 to 3.67.", "Debye temperature: 224 K, from a mean speed of 2.25 km/s, which is over the single crystal's directions and weights the slowest waves most.", "Cahill's model gives 0.46 W/(m K) at 300 K for the conductivity that its lattice would have as a glass, which is roughly the least that it could have.", "In r²SCAN+D4 it is a metal, whose electrons carry and scatter heat, so Slack's estimate is left out.", "A scan of these strained cells with the program dftd4 found no sharp step in D4."]}, "run_times": {"this_calculation": ["r²SCAN+D4 relaxation in a fixed cell for the elastic constants, 3 runs (4 atoms, 16×16×16 k-mesh, 1 step): 5 to 25 s each on 16 vCPUs, summing to 44 s.", "dftd4, D4 dispersion coefficients under strain (4 atoms): 1 s on 4 vCPUs (AMD EPYC).", "Together these used 12 vCPU-minutes."]}}